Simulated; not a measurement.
{"formula": "PbF2", "space_group": "Fm-3m", "property": "relaxed structure and ground state", "method": {"name": "BEEF-vdW", "program": "VASP 6.6.1", "in_general": "The crystal is relaxed with density functional theory in VASP, a plane-wave PAW code, using BEEF-vdW, a nonlocal van der Waals functional that was trained on molecules, solids and surfaces, with spin. DFT starts from a learned potential's guess (PET-MAD or PET-OMat) where that lies near the starting structure, and from the starting structure too where the guess goes far. A few collinear magnetic orders are tried wherever a moment survives, and the relaxation keeps the starting symmetry unless such an order lowers it. All this is at 0 K, for perfectly ordered crystals, without zero-point energy, spin–orbit coupling or a Hubbard U. VASP gives the energies, forces and stresses, and our own optimiser moves the atoms and the cell, with the stress corrected for the finite cutoff.", "caveats": ["Spin–orbit coupling, which is left out, may narrow this gap. In our tests on 186 insulators with lead, pooled over methods from PBE and r²SCAN to hybrids and G₀W₀, it took 0.3 eV off the gap in the median, and up to 1.4."]}, "structure": {"cell": {"a": 6.06}, "sites": [["Pb", "4a", 0, 0, 0], ["F", "8c", 0.25, 0.25, 0.25]], "relaxed_in": "BEEF-vdW", "starting_structure": "a measured one from the Crystallography Open Database", "before_relaxation": {"space_group": "Fm-3m", "cell": {"a": 5.94}, "sites": [["Pb", "4a", 0, 0, 0], ["F", "8c", 0.25, 0.25, 0.25]]}}, "values": {"volume_Å3_per_atom": 18.55, "density_g_per_cm3": 7.32, "formation_energy_eV_per_atom": -2.518, "band_gap_eV": 4.61, "least_direct_gap_eV": 4.75, "magnetic_order": "none"}, "measured": ["Measured at an unlisted temperature: a = 5.940 Å (Achary and Tyagi, Powder Diffraction, 2005; COD 9014557). The relaxed volume is 6.2% larger."], "notes_on_the_results": {"notes": ["Relaxed PbF₂: space group Fm-3m, 3 atoms in the primitive cell, 18.55 Å³ per atom, 7.32 g/cm³", "Neighbours: Pb has 8 F at 2.62 Å [PbF₈ cube]. F has 4 Pb at 2.62 Å.", "Formation energy: −2.518 eV per atom, from fcc Pb (space group Fm-3m) and F₂ molecules.", "Magnetism: no moments survive from a start with parallel spins.", "Band gap (BEEF-vdW): 4.61 eV, indirect, from L to X. The least direct gap is 4.75 eV, at X. Spin–orbit coupling, which is left out, may narrow this gap. In our tests on 186 insulators with lead, pooled over methods from PBE and r²SCAN to hybrids and G₀W₀, it took 0.3 eV off the gap in the median, and up to 1.4."]}, "run_times": {"this_calculation": ["VASP, BEEF-vdW single point (3 atoms, 5×5×5 k-mesh, spin-polarised, light settings): 17 s on 16 vCPUs (AMD EPYC).", "The learned potential PET-OMat, finite-difference Hessian to precondition DFT's relaxation, 2 runs (3 atoms): 6 to 8 s each on 4 vCPUs (AMD EPYC).", "VASP, BEEF-vdW relaxation, 2 runs (3 atoms): 21 s (5×5×5 k-mesh, 2 steps) and 31 s (7×7×7 k-mesh, 3 steps) on 16 vCPUs.", "VASP, BEEF-vdW single point with band energies (3 atoms, 6×6×6 k-mesh, bands at 59 k-points): 27 s on 16 vCPUs (AMD EPYC).", "Together these used 27 vCPU-minutes."]}}